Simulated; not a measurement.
{"formula": "BeO", "space_group": "P4_2/mnm", "property": "point defect", "of": {"defect": "Mg on Be's site"}, "method": {"name": "DD-RSH-CAM supercell at one k-point, with the atoms held where r²SCAN left them after a search in PBEsol, and corrected for its size", "program": "VASP 6.6.1, with our DFT code for the band gap and the permittivities, and pydefect 0.10.1 for the correction", "known_error": "This sort of defect wasn't checked systematically, but donors' levels deeper than 0.1 eV were 0.4 eV from measured ones on average, and anion vacancies' 0.2 eV."}, "notes": ["Charges from +2 to −2 were calculated, in a supercell of 128 atoms whose images lie 10.7 Å apart. There, at one mean-value k-point, away from Γ, VASP relaxed 15 defect structures with PBEsol, and then, with r²SCAN, the best at each charge that the defect held. A relaxation stops, often at its first step in the second functional, once it is predicted to gain under 4 meV more in the first or 8 meV in the second, and that gain is counted. One that runs out of steps may have up to 50 meV left. The size correction (after Kumagai and Oba) uses a static permittivity of 5.7 to 7.3 by axis.", "An electron that might trap itself beside it wasn't sought. This Mg has its usual valence at a charge of 0, so at −2 the last electrons may be trapped on the host's atoms beside it. Only the nearest neighbours are listed, so longer bonds may be left out.", "In our tests on nine oxides of Zn, Cd or main-group metals, DD-RSH-CAM's gap was always wider than the measured one, by 0.7 eV on average. So this gap may be too wide, and levels may lie nearer one edge or both than is given.", "The remaining notes are on the crystal's structure and ground state.", "A real form can lie above another if it is made at high pressure or temperature. DFT can also misrank two forms, as r²SCAN puts rutile above anatase, and hcp Co above bcc.", "The gap in r²SCAN is typically 20 to 30% too narrow, by our tests."], "caution": "Some of these results are doubtful; see the notes after them.", "structure": {"cell": {"a": 4.604, "c": 2.683}, "sites": [["Be", "4f", 0.1733, 0.1733, 0], ["O", "4g", 0.1889, 0.8111, 0]], "relaxed_in": "r²SCAN", "starting_structure": "a calculated one from the Materials Project"}, "values": {"host_band_gap_eV": 11.34, "stable_charges": null, "transition_levels": [{"charges": "+1/0", "above_valence_band_eV": null, "below_conduction_band_eV": null}, {"charges": "0/-2", "above_valence_band_eV": 10.22, "below_conduction_band_eV": 1.12}]}, "ground_state": {"method": "r²SCAN", "program": "our DFT code", "energy_above_hull_meV_per_atom": 15, "magnetic_order": "none"}, "notes_on_the_results": {"notes": ["VASP then ran DD-RSH-CAM on five of the defect's structures and on the perfect cell, with the atoms held. Those are the states that were stable in r²SCAN or might become so, and the hybrid hasn't tested any other charge. The valence-band top is the perfect cell's highest level, moved by r²SCAN's step from its k-point to the true top, and the gap of 11.3 eV is DD-RSH-CAM's by our DFT code. DD-RSH-CAM's share of exact exchange falls from 100% at short range to 35% at long range, which is the inverse of the crystal's electronic permittivity, and is half way between at 0.3 Å.", "The study in r²SCAN has these doubts. A hole traps itself beside it by 0.69 eV, and in the perfect crystal by 0.71 eV, so the defect hardly binds it, and the energy and levels at a charge of +1 aren't counted. The hybrid ran only on its structures, so a level beside a charge of +1 isn't settled here either.", "As the Fermi level rises through the gap, the defect's charge seems to go from +1 to 0, then −2. (+1/0) isn't settled, and came out 1.32 eV above the valence-band top and 10.02 eV below the conduction-band bottom. (0/−2) lies 10.22 eV above the valence-band top and 1.12 eV below the conduction-band bottom. It takes more than one electron at once (negative U), and there the charge −1 lies 0.25 eV higher.", "Counting from the valence-band top, the study from r²SCAN's energies, in HSE06's gap of 9.1 eV, has (+1/0) at 0.69 eV; (0/−2) at 8.71 eV. That puts (+1/0) 8.45 eV and (0/−2) 0.43 eV below HSE06's conduction-band bottom. That study's energy at a charge of +1 isn't plain r²SCAN's, whose self-interaction tends to spread a carrier. The trapped hole's energy is taken from its orbital, as calculated in the same structure without that carrier. Not all of that study's levels are settled.", "At a charge of 0, it has 4 O at 1.82 to 1.88 Å, where Be had 4 O at 1.61 to 1.67 Å. At a charge of +1, with one unpaired electron and 81% of the atoms' spin on one O, it has 4 O at 1.84 to 2.04 Å, where Be had 4 O at 1.61 to 1.67 Å (of which 1 O is now 2.72 Å away), and lies 0.9 Å off the site. At a charge of −2, it has 4 O at 1.90 to 2.01 Å, where Be had 4 O at 1.61 to 1.67 Å, and lies 0.3 Å off the site, and one O atom has moved 0.7 Å away from the defect's site.", "With self-interaction taken out, the study in r²SCAN traps a hole 0.69 eV from the valence-band top, at a charge of +1. Methods can differ by half an eV or more on such a carrier, even on one structure.", "The remaining notes are on the crystal's structure and ground state.", "The crystal lies 15 meV per atom above another structure of this formula, a measured one (COD 9008861) in space group P6_3mc."]}, "run_times": {"this_property": ["Our DFT code, r²SCAN DFPT permittivity and Born charges with their ground state (8 atoms, 160 k-points, further k-points of its own for the field's response): 5 s on 4 vCPUs (AMD EPYC).", "Our DFT code, RPA@r²SCAN dielectric matrix at one q-point with its ground state (8 atoms, 8 k-points, 511 empty bands, 150 eV screening cutoff): 4 s on 4 vCPUs (AMD EPYC).", "Our DFT code, DD-RSH-CAM single point (8 atoms, 108 k-points): 7 s on 16 vCPUs (AMD EPYC).", "Our DFT code, DD-RSH-CAM's screened stand-in single point with band energies (8 atoms, 108 k-points, bands at 1 k-point): 8 s on 16 vCPUs (AMD EPYC).", "Our DFT code, r²SCAN single point (8 atoms, 160 k-points): 4 s on 4 vCPUs (AMD EPYC).", "Our DFT code, HSE06 single point with band energies (8 atoms, 108 k-points, bands at 1 k-point): 7 s on 16 vCPUs (AMD EPYC).", "Our DFT code, r²SCAN single point with band energies (8 atoms, 539 k-points, bands at 4 k-points): 5 s on 4 vCPUs (AMD EPYC).", "Our DFT code, r²SCAN DFPT Γ-point phonons, permittivity and Born charges with their ground state (8 atoms, 160 k-points, further k-points of its own for the field's response): 12 s on 4 vCPUs (AMD EPYC).", "pydefect, finite-size charge corrections, 25 runs: 1 to 5 s each on 4 vCPUs, summing to 57 s.", "Its runs, timed or not, include those on the perfect crystal, and the semilocal search for the defect's structures."]}}